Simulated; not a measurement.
{"formula": "EuLuS2", "space_group": "R-3m", "property": "band gap", "method": {"name": "HSE06, without phonons or spin–orbit coupling", "program": "dft", "known_error": "In our tests HSE06 left no gap in two magnets that are measured to have one of about 1 eV or more."}, "notes": ["The calculation keeps the crystal's symmetry, so it could miss a gap that needs orbitals or charges to order, or atoms to pair.", "The remaining notes are on the crystal's structure and ground state.", "r²SCAN puts Eu's filled 4f levels too high, which narrows the gap of a compound of divalent Eu or closes it, and its volume can be 5% too small.", "r²SCAN can choose the wrong magnetic order in a metal."], "values": {"band_gap_eV": 0.0}, "structure": {"cell": {"a": 3.926, "c": 19.624}, "sites": [["Eu", "3a", 0, 0, 0], ["Lu", "3b", 0, 0, 0.5], ["S", "6c", 0, 0, 0.2423]], "relaxed_in": "r²SCAN", "starting_structure": "a calculated one from the Alexandria database"}, "ground_state": {"method": "r²SCAN", "program": "dft", "energy_above_hull_meV_per_atom": 0, "band_gap_eV": 0.0, "magnetic_order": "antiferromagnetic"}, "run_times": {"this_property": ["HSE06 single point with band energies, 2 runs (8 atoms, 100 k-points, bands at 6 k-points, spin-polarised): 77 s to 2.4 min each on 16 vCPUs.", "PBEsol+U single point, 2 runs (8 atoms, 16 k-points, spin-polarised): 5 to 7 s each on 4 vCPUs (Intel Xeon).", "PBEsol+U search for the lowest filling of the orbitals (8 atoms, 16 k-points, spin-polarised, light settings): 11 s on 4 vCPUs (Intel Xeon).", "Together these used 60 vCPU-minutes."]}}